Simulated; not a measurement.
{"series": "Selective deposition: WF₆ [tungsten hexafluoride], with no inhibitor, on two surfaces. The first is each member in turn, and the second is amorphous SiO₂ with 4.1 OH per nm²", "what_changes": "the first surface", "about": "These values are gathered from the members' own records, and the series may have further members that aren't given here. A pair of members is compared in the methods that have both. The methods disagree on it if two put it in opposite orders, each by more than any stated margin, and it's otherwise too close to tell if one is within that margin. Signs are counted likewise. A percentage is null where the mean size is within the margin. Agreement between methods doesn't show that they're right.", "quantities": [{"quantity": "log₁₀ of the precursor's uptake on the first surface over that on the second, at 250 °C", "methods_and_checks": ["Plane-wave PAW DFT, on periodic slabs. Learned potentials quenched any glass and proposed the poses and paths, and r²SCAN+rVV10 refined the lowest, so it gives the structures, bond lengths and charges. The other functionals' energies are single points on those structures, with hybrids only where the slab has a gap. A lower pose or path may exist, and only a few sorts of first reaction were searched. Rates are by transition-state theory, with the precursor at 10 Pa, and some vibrations only estimated. They can't exceed the collisions, so methods that reach that limit agree whatever their barriers. The precursor's uptake is how often an empty site gains it for at least a second. Where the bound molecule stays that long, every collision is assumed to count, less any that a calculated saddle before that state turns back. Otherwise it's the collisions times the chance of its likeliest reaction that leaves its central atom there. It has a range where a product can fall back or carry that atom off, or where the whole molecule, if it ignored its neighbours, would fill most sites but leaves within a second, as the further step that uses that state up takes a second or no time. Where r²SCAN+rVV10 has a by-product leave within that second, its calculated exit is the further step, and gives no range. A method that gives a member such a range has no value for it, so the tallies leave it out, and can overstate the agreement. An H that splits off on a metal is assumed not to return. rev-vdW-DF2 and optB88-vdW are close kin, so their agreement shows little. A star marks what is bound to the surface, and ·H a molecule or ligand that has taken up a hydrogen. This method's transition states missed our check against measurements: r²SCAN+rVV10 put 18 of 19, mostly of small molecules on silicon and metals, lower against the gas than experiments do, and was off by 0.38 eV on average (76% of their mean size, or 3.7 decades in a rate at 250 °C), and rev-vdW-DF2 by 0.30 eV (59%). A second check judged r²SCAN+rVV10's mean errors by pass marks that we fixed beforehand. Its measurements are mostly of small molecules, and its desorptions mostly of weakly bound ones, near 200 K. The 55 free-energy barriers to desorption from metals were 22% off, mostly too high, which passes, but is no better than guessing one value for all (rev-vdW-DF2 was 30% off, mostly too low, and misses). Without Au and Ag r²SCAN+rVV10's error is 32%, which would miss. The 31 on bare oxides and graphite were 18% off, which passes (rev-vdW-DF2 was 29% off, and misses). The 20 prefactors of desorption were 1.5 decades off, mostly too high, which only just passes, but is no better than guessing one value for all. The 16 free-energy barriers to a first reaction on metals were 26% off, mostly too low, which misses (rev-vdW-DF2 was 26% off, mostly too low, and misses). The 14 free-energy barriers to a layer's decomposition on metals were 51% off, mostly too high, which misses, and is no better than guessing one value for all (rev-vdW-DF2 was 50% off, and misses). The worst was four times too high, in a perfect layer that left its fragments no free site, and 3 more layers gave no value. The 10 chances that a precursor reacts at a collision were 4.2 decades off, too high in 8, which misses, and is no better than guessing one value for all (rev-vdW-DF2 was 4.0 decades off, too high in 8, and misses). About half of those references are our estimates from the dose that saturates a face, whereas the calculation is for its best site. The 12 chances that H₂ or CH₄ reacts at a collision with a metal were 1.6 decades off, too high in 12, which passes (rev-vdW-DF2 was 1.0 decades off, too high in 10, and passes). The 43 full layers' densities were 27% off, which misses. On metals the outcome was right for 42 of 43 molecules that react on heating, and 18 of 27 that leave whole, which misses. Another 5 of its slowest cases hadn't ended. No rate was checked for a precursor of Mo, Ru or Hf, on a native oxide, or for any precursor on a layer. Such calculations failed our test of whether they predict a measured selectivity. A kinetic rule, which we fixed beforehand, turned their energies into a call of growth on one surface, on the other, or with no selectivity. It was right for 22 of 50 published cases (44%), where always saying “no selectivity” is right for 25. Of the 25 selective cases it got 6 and had 3 backwards, and it called 9 of the other 25 selective. Where all the functionals agreed it was right for 19 of 38. On 24 further cases it got 11, as does that same guess. This tests the slabs, the energies and that rule together, and says nothing of any one energy's accuracy. The simpler comparisons of rates that are given here weren't tested themselves, and neither they nor the methods' agreement should be read as a forecast of whether or where a film grows. Each surface is one small, ideal patch, which is taken to stay as it is. A rate is that of the most reactive site that was found, however scarce, so a face with few such sites can seem as reactive as one with many. Steps, grain boundaries, dirt, later reactions, the precursor's decomposition in the gas and the growth of nuclei are left out, so a ratio of first steps' rates isn't a film's selectivity."], "members": [{"member": "Cu₂O(100) with 5.6 bridging OH per nm² (a model of copper's native oxide)", "note": "By r²SCAN+rVV10, on oxidised Cu the precursor is taken up by reacting (O–H* + WF₆ → O–WF₅* + HF), at about 10^2 s⁻¹. On SiO₂ the precursor is taken up by reacting (O–H* + WF₆ → O–WF₅* + HF), at about 10^-1 s⁻¹. Its calculated uptake is at least tenfold faster on oxidised Cu by all 4 methods.", "r²SCAN+rVV10": 2.7}, {"member": "TiN(111), with a full layer of O in the places of the next N, and H on one O in three", "note": "By r²SCAN+rVV10, on oxidised TiN the precursor is taken up by reacting (O–H* + WF₆ → O–WF₅* + HF), at about 10^3 s⁻¹. On SiO₂ the precursor is taken up by reacting (O–H* + WF₆ → O–WF₅* + HF), at about 10^-1 s⁻¹. Its calculated uptake is at least tenfold faster on oxidised TiN by all 3 methods. Its binding on oxidised TiN has these doubts. The bound molecule is an ion, with a Bader charge of -0.5 e and no bond to the face. Its periodic images repel it, so a lone one would bind more strongly. Our oxidised TiN ends in a closed, ordered layer, in which each O is bonded to three Ti, with no terminal OH or open Ti. In r²SCAN+rVV10 at 250 °C, eight inhibitors reacted 3 to 26 decades more slowly on it than on our amorphous TiO₂, so a real, disordered oxide on TiN may be far more reactive.", "r²SCAN+rVV10": 3.8, "rev-vdW-DF2": 2.5, "optB88-vdW": 3.7}, {"member": "a disordered RuO₂ layer on Ru(0001), with 3.8 OH per nm² (a model of ruthenium's native oxide)", "note": "By r²SCAN+rVV10, on oxidised Ru the precursor is taken up by reacting (WF₆ → WF₅* + F*, with further changes of bonds, and then HF leaves to the gas, taking the face's H with it), at about 10^4 s⁻¹. On oxidised Ru part of that reaction's way has no calculated top, so the rate may be too high. On SiO₂ the precursor is taken up by reacting (O–H* + WF₆ → O–WF₅* + HF), at about 10^-1 s⁻¹. Its calculated uptake is at least tenfold faster on oxidised Ru by all 3 methods. Its binding on oxidised Ru has these doubts. The face has rearranged under the bound molecule, in that 1 of its Ru–O bonds parted. The binding includes that, and no barrier to it was searched for. Its reaction on oxidised Ru has these doubts. Bonds other than its own changed too, and the energies include that. Its by-product was taken away and the rest relaxed. A short scan of any bond that held it met nothing harder than the reaction itself, but no saddle was searched for, so the rate is an upper limit. Its reaction energy is that of a lower form of the product, to which no way was calculated.", "r²SCAN+rVV10": 4.8, "rev-vdW-DF2": 5.3, "optB88-vdW": 5.8}, {"member": "bare Co(0001)", "note": "By r²SCAN+rVV10, on Co(0001) the precursor is taken up by reacting (WF₆ → WF₅* + F*), at about 10^-1 s⁻¹, or at about 10^4 s⁻¹ if that product, which can fall back, is used up at once. On Co(0001) part of that reaction's way has no calculated top, so the rate may be too high. On SiO₂ the precursor is taken up by reacting (O–H* + WF₆ → O–WF₅* + HF), at about 10^-1 s⁻¹. Its calculated uptake is left undecided between the two by all 3 methods. Its reaction on Co(0001) has these doubts. One of its bonds parts where no saddle was located, so its saddle is that of another stage. Its reaction energy is that of a lower form of the product, to which no way was calculated."}, {"member": "bare Mo(110)", "note": "By r²SCAN+rVV10, on Mo(110) the precursor binds by 2.8 eV and stays, and is assumed to be taken up at every collision, which is an upper limit, as any barrier on its way in is left out. On Mo(110) its bound state already has a bond far longer than in the gas, and so is partly reacted. On SiO₂ the precursor is taken up by reacting (O–H* + WF₆ → O–WF₅* + HF), at about 10^-1 s⁻¹. Its calculated uptake is at least tenfold faster on Mo(110) by all 3 methods. Its binding on Mo(110) has these doubts. The bound molecule has a bond far longer than in the gas (W–F, by 23%), so it's only loosely called whole.", "r²SCAN+rVV10": 4.8, "rev-vdW-DF2": 7.2, "optB88-vdW": 6.3}, {"member": "bare Ru(0001)", "note": "By r²SCAN+rVV10, on Ru(0001) the precursor is taken up by reacting (WF₆ → WF₅* + F*), at about 10^3 s⁻¹, or at about 10^4 s⁻¹ if that product, which can fall back, is used up at once. On Ru(0001) part of that reaction's way has no calculated top, so the rate may be too high. On SiO₂ the precursor is taken up by reacting (O–H* + WF₆ → O–WF₅* + HF), at about 10^-1 s⁻¹. Its calculated uptake is at least tenfold faster on Ru(0001) by r²SCAN+rVV10, but left undecided between the two by rev-vdW-DF2 and optB88-vdW. Its reaction on Ru(0001) has these doubts. One of its bonds parts where no saddle was located, so its saddle is that of another stage. Its reaction energy is that of a lower form of the product, to which no way was calculated."}, {"member": "bare TiN(100)", "note": "By r²SCAN+rVV10, on TiN(100) the precursor binds by 3.7 eV and stays, and is assumed to be taken up at every collision, which is an upper limit, as any barrier on its way in is left out. On SiO₂ the precursor is taken up by reacting (O–H* + WF₆ → O–WF₅* + HF), at about 10^-1 s⁻¹. Its calculated uptake is at least tenfold faster on TiN(100) by all 3 methods.", "r²SCAN+rVV10": 4.8, "rev-vdW-DF2": 7.2, "optB88-vdW": 6.3}, {"member": "bare W(110)", "note": "By r²SCAN+rVV10, on W(110) the precursor binds by 2.2 eV and stays, and is assumed to be taken up at every collision, which is an upper limit, as any barrier on its way in is left out. On SiO₂ the precursor is taken up by reacting (O–H* + WF₆ → O–WF₅* + HF), at about 10^-1 s⁻¹. Its calculated uptake is at least tenfold faster on W(110) by all 3 methods. Its binding on W(110) has these doubts. The search for poses also met a reacted state (WF₆ → WF₄* + F* + F*) at about -4.1 eV in r²SCAN+rVV10, below the bound molecule and every product on the surface that is given. No path to it is given, so the molecule may be held more firmly than these values and rates suggest.", "r²SCAN+rVV10": 4.8, "rev-vdW-DF2": 7.2, "optB88-vdW": 6.3}], "agreement": {"margin": 1.0, "all methods": {"on_each_member's_sign": {"agree": 5, "disagree": 0}, "on_each_pair's_order": {"agree": 0, "disagree": 0, "too_close_to_tell": 10}}, "rev-vdW-DF2 against r²SCAN+rVV10": {"on_each_member's_sign": {"agree": 5, "disagree": 0}, "on_each_pair's_order": {"agree": 0, "disagree": 0, "too_close_to_tell": 10}, "mean_difference": 1.28, "mean_absolute_difference_as_percent_of_the_mean_size": 39.1, "mean_absolute_difference_in_changes_between_members_as_percent_of_their_mean_size": null}, "optB88-vdW against r²SCAN+rVV10": {"on_each_member's_sign": {"agree": 5, "disagree": 0}, "on_each_pair's_order": {"agree": 0, "disagree": 0, "too_close_to_tell": 10}, "mean_difference": 1.08, "mean_absolute_difference_as_percent_of_the_mean_size": 24.3, "mean_absolute_difference_in_changes_between_members_as_percent_of_their_mean_size": null}}}, {"quantity": "the precursor's binding energy on the first clean surface less that on the second, in eV, which is negative where the first binds it more strongly", "methods_and_checks": ["Plane-wave PAW DFT, on periodic slabs. Learned potentials quenched any glass and proposed the poses and paths, and r²SCAN+rVV10 refined the lowest, so it gives the structures, bond lengths and charges. The other functionals' energies are single points on those structures, with hybrids only where the slab has a gap. A lower pose or path may exist, and only a few sorts of first reaction were searched. This method's transition states missed our check against measurements: r²SCAN+rVV10 put 18 of 19, mostly of small molecules on silicon and metals, lower against the gas than experiments do, and was off by 0.38 eV on average (76% of their mean size, or 3.7 decades in a rate at 250 °C), and rev-vdW-DF2 by 0.30 eV (59%). A second check judged r²SCAN+rVV10's mean errors by pass marks that we fixed beforehand. Its measurements are mostly of small molecules, and its desorptions mostly of weakly bound ones, near 200 K. The 55 free-energy barriers to desorption from metals were 22% off, mostly too high, which passes, but is no better than guessing one value for all (rev-vdW-DF2 was 30% off, mostly too low, and misses). Without Au and Ag r²SCAN+rVV10's error is 32%, which would miss. The 31 on bare oxides and graphite were 18% off, which passes (rev-vdW-DF2 was 29% off, and misses). The 20 prefactors of desorption were 1.5 decades off, mostly too high, which only just passes, but is no better than guessing one value for all. The 16 free-energy barriers to a first reaction on metals were 26% off, mostly too low, which misses (rev-vdW-DF2 was 26% off, mostly too low, and misses). The 14 free-energy barriers to a layer's decomposition on metals were 51% off, mostly too high, which misses, and is no better than guessing one value for all (rev-vdW-DF2 was 50% off, and misses). The worst was four times too high, in a perfect layer that left its fragments no free site, and 3 more layers gave no value. The 10 chances that a precursor reacts at a collision were 4.2 decades off, too high in 8, which misses, and is no better than guessing one value for all (rev-vdW-DF2 was 4.0 decades off, too high in 8, and misses). About half of those references are our estimates from the dose that saturates a face, whereas the calculation is for its best site. The 12 chances that H₂ or CH₄ reacts at a collision with a metal were 1.6 decades off, too high in 12, which passes (rev-vdW-DF2 was 1.0 decades off, too high in 10, and passes). The 43 full layers' densities were 27% off, which misses. On metals the outcome was right for 42 of 43 molecules that react on heating, and 18 of 27 that leave whole, which misses. Another 5 of its slowest cases hadn't ended. No rate was checked for a precursor of Mo, Ru or Hf, on a native oxide, or for any precursor on a layer. These are calculated steps on ideal slabs, and no forecast of whether or where a film grows, even where the methods agree. A rule that we built on such steps called 22 of 50 published cases of selective deposition rightly (44%), where always saying “no selectivity” gets 25."], "members": [{"member": "Cu₂O(100) with 5.6 bridging OH per nm² (a model of copper's native oxide)", "r²SCAN+rVV10": -0.27, "rev-vdW-DF2": -0.02, "optB88-vdW": 0.03, "HSE06-D3(BJ)": -0.05}, {"member": "TiN(111), with a full layer of O in the places of the next N, and H on one O in three", "note": "Its binding on oxidised TiN has these doubts. The bound molecule is an ion, with a Bader charge of -0.5 e and no bond to the face. Its periodic images repel it, so a lone one would bind more strongly. Our oxidised TiN ends in a closed, ordered layer, in which each O is bonded to three Ti, with no terminal OH or open Ti. In r²SCAN+rVV10 at 250 °C, eight inhibitors reacted 3 to 26 decades more slowly on it than on our amorphous TiO₂, so a real, disordered oxide on TiN may be far more reactive.", "r²SCAN+rVV10": -0.4, "rev-vdW-DF2": -0.33, "optB88-vdW": -0.27}, {"member": "a disordered RuO₂ layer on Ru(0001), with 3.8 OH per nm² (a model of ruthenium's native oxide)", "note": "Its binding on oxidised Ru has these doubts. The face has rearranged under the bound molecule, in that 1 of its Ru–O bonds parted. The binding includes that, and no barrier to it was searched for.", "r²SCAN+rVV10": -0.77, "rev-vdW-DF2": -0.39, "optB88-vdW": -0.35}, {"member": "bare Co(0001)", "r²SCAN+rVV10": -0.26, "rev-vdW-DF2": 0.26, "optB88-vdW": 0.34}, {"member": "bare Mo(110)", "note": "Its binding on Mo(110) has these doubts. The bound molecule has a bond far longer than in the gas (W–F, by 23%), so it's only loosely called whole.", "r²SCAN+rVV10": -2.28, "rev-vdW-DF2": -1.79, "optB88-vdW": -1.68}, {"member": "bare Ru(0001)", "r²SCAN+rVV10": -0.72, "rev-vdW-DF2": -0.18, "optB88-vdW": -0.08}, {"member": "bare TiN(100)", "r²SCAN+rVV10": -3.09, "rev-vdW-DF2": -2.51, "optB88-vdW": -2.53}, {"member": "bare W(110)", "note": "Its binding on W(110) has these doubts. The search for poses also met a reacted state (WF₆ → WF₄* + F* + F*) at about -4.1 eV in r²SCAN+rVV10, below the bound molecule and every product on the surface that is given. No path to it is given, so the molecule may be held more firmly than these values and rates suggest.", "r²SCAN+rVV10": -1.62, "rev-vdW-DF2": -1.22, "optB88-vdW": -1.09}], "agreement": {"margin": 0.05, "all methods": {"on_each_member's_sign": {"agree": 6, "disagree": 1, "too_close_to_tell": 1}, "on_each_pair's_order": {"agree": 25, "disagree": 1, "too_close_to_tell": 2}}, "rev-vdW-DF2 against r²SCAN+rVV10": {"on_each_member's_sign": {"agree": 6, "disagree": 1, "too_close_to_tell": 1}, "on_each_pair's_order": {"agree": 25, "disagree": 1, "too_close_to_tell": 2}, "mean_difference": 0.404, "mean_absolute_difference_as_percent_of_the_mean_size": 34.3, "mean_absolute_difference_in_changes_between_members_as_percent_of_their_mean_size": 16.5}, "optB88-vdW against r²SCAN+rVV10": {"on_each_member's_sign": {"agree": 6, "disagree": 1, "too_close_to_tell": 1}, "on_each_pair's_order": {"agree": 25, "disagree": 1, "too_close_to_tell": 2}, "mean_difference": 0.473, "mean_absolute_difference_as_percent_of_the_mean_size": 40.2, "mean_absolute_difference_in_changes_between_members_as_percent_of_their_mean_size": 16.8}}}]}